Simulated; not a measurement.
{"formula": "LaTiO3", "space_group": "Pnma", "property": "infrared spectrum", "method": {"name": "PBEsol+U (U = 4 eV on Ti), from the harmonic vibrations at Γ and the Born charges", "program": "dft", "known_error": "In our tests of r²SCAN on 200 measured infrared and Raman lines of 41 crystals, half of the frequencies were within 1.6% and nine in ten within 7%, soft ones worst, but no intensity was compared with a measurement; none of those tests was in PBEsol+U."}, "notes": ["By symmetry, the optical modes are 7Ag + 5B1g + 7B2g + 5B3g, seen in Raman spectra alone; 9B1u + 7B2u + 9B3u, seen in infrared spectra alone; and 8Au, seen in neither.", "The lines are at their harmonic, transverse frequencies. Stability away from Γ wasn't calculated. Only some are described one by one, mostly the strongest. Intensities are areas, averaged over directions and for a mole of the formula as it's written. A relative one has the largest as 100, and is null where symmetry forbids the line. Brackets give the direction of the field that is absorbed. Only the main shares of the kinetic energy are given. A line with no motion named may still stretch bonds.", "The remaining notes are on the crystal's structure and ground state.", "r²SCAN+U can choose the wrong magnetic order, or give one to a crystal that really has none.", "A U can give moments to a compound with one d electron that really has none, as it does the metal SrVO₃, and VO₂, whose ions really pair."], "caution": "Some of these results are doubtful; see the notes after them.", "structure": {"cell": {"a": 5.639, "b": 7.962, "c": 5.62}, "sites": [["La", "4c", 0.052, 0.25, 0.492], ["Ti", "4a", 0, 0, 0], ["O", "4c", 0.4903, 0.25, 0.5851], ["O", "8d", 0.2001, 0.5425, 0.7094]], "relaxed_in": "r²SCAN+U (U = 1.4 eV on Ti)", "starting_structure": "a measured one from the Crystallography Open Database"}, "values": {"infrared_active_lines": 25, "strongest_line_cm-1": 341, "its_intensity_km_per_mol": 692, "total_intensity_km_per_mol": 5214, "highest_polar_longitudinal_frequency_cm-1": 656, "lines": [{"frequency_cm-1": 93, "symmetry": "Au", "relative_intensity": null, "raman_active": false, "kinetic_energy": "La 96%"}, {"frequency_cm-1": 155, "symmetry": "B2u (∥ b)", "relative_intensity": 46, "raman_active": false, "kinetic_energy": "O 48%, La 32%, Ti 20%"}, {"frequency_cm-1": 331, "symmetry": "B3u (∥ a)", "relative_intensity": 77, "raman_active": false, "kinetic_energy": "O 50%, Ti 47%"}, {"frequency_cm-1": 335, "symmetry": "B1u (∥ c)", "relative_intensity": 89, "raman_active": false, "kinetic_energy": "Ti 56%, O 44%"}, {"frequency_cm-1": 341, "symmetry": "B2u (∥ b)", "relative_intensity": 100, "raman_active": false, "kinetic_energy": "O 53%, Ti 47%"}, {"frequency_cm-1": 379, "symmetry": "B1u (∥ c)", "relative_intensity": 53, "raman_active": false, "kinetic_energy": "Ti 78%, O 19%", "motion": "stretches Ti–O"}, {"frequency_cm-1": 486, "symmetry": "B3u (∥ a)", "relative_intensity": 70, "raman_active": false, "kinetic_energy": "O 86%", "motion": "stretches Ti–O"}, {"frequency_cm-1": 516, "symmetry": "B2u (∥ b)", "relative_intensity": 63, "raman_active": false, "kinetic_energy": "O 92%", "motion": "stretches Ti–O"}, {"frequency_cm-1": 518, "symmetry": "B1u (∥ c)", "relative_intensity": 51, "raman_active": false, "kinetic_energy": "O 91%", "motion": "stretches Ti–O"}, {"frequency_cm-1": 667, "symmetry": "B3g", "relative_intensity": null, "raman_active": true, "kinetic_energy": "O 100%", "motion": "stretches Ti–O"}], "all_absorbing_lines_cm-1": [118, 118, 155, 170, 177, 188, 237, 256, 295, 300, 304, 316, 331, 335, 341, 356, 373, 379, 412, 433, 482, 486, 514, 516, 518], "their_relative_intensities": [4, 1, 46, 42, 43, 7, 4, 7, 12, 8, 0, 23, 77, 89, 100, 18, 22, 53, 4, 4, 5, 70, 1, 63, 51]}, "measured": ["The measured highest Raman-active phonon that isn't an LO mode is 655 cm⁻¹, at room temperature, by Raman scattering, on an arc-melted bulk sample (Iliev et al., arXiv:physics/0310097, 2003).", "A measured frequency includes anharmonicity, which a harmonic one leaves out, and a mode that the measurement doesn't see can lie higher."], "ground_state": {"method": "r²SCAN+U", "program": "dft", "energy_above_hull_meV_per_atom": 0, "magnetic_order": "antiferromagnetic"}, "notes_on_the_results": {"notes": ["Perturbation theory here doesn't take r²SCAN+U with spin, so the crystal was relaxed again in PBEsol+U, with a U of 4 eV on Ti. These results are for that crystal, and the structure that is given is the one from which it began. The new cell is 0.6% smaller, and its gap on the k-mesh is 2.04 eV.", "The second strongest line, at 335 cm⁻¹, is 89% as strong as the strongest, so a small error could make them change places.", "The Born charges, as means over directions and each element's atoms, are 4.34 for La, 3.61 for Ti and −2.65 for O.", "The remaining notes are on the crystal's structure and ground state.", "The lowest calculated mixture of competing phases rests on the fitted energy of Ti, with which that metal's compounds are usually off by 0.1 eV for each of its atoms, and seldom by over 0.3. Alloys and other metal-rich compounds of Ti are left out in r²SCAN+U, and one of them might lower the mixture."]}, "run_times": {"this_property": ["PBEsol+U single point, 4 runs (20 atoms, spin-polarised): from 6 s (24 k-points, light settings) to 15 s (36 k-points) on 4 vCPUs (AMD EPYC), summing to 42 s.", "PBEsol+U single point (20 atoms, 150 k-points, spin-polarised): 14 s on 16 vCPUs (AMD EPYC).", "PBEsol+U search for the lowest filling of the orbitals, 2 runs (20 atoms, 18 k-points, spin-polarised, light settings): 6 to 27 s each on 4 vCPUs (AMD EPYC).", "PBEsol+U relaxation (20 atoms, 36 k-points, spin-polarised, 10 steps): 47 s on 16 vCPUs (AMD EPYC).", "PBEsol+U single point with band energies, 3 runs (20 atoms, 150 k-points, spin-polarised): from 12 s (bands at 10 k-points) to 26 s (bands at 38 k-points) on 16 vCPUs (AMD EPYC), summing to 57 s.", "PBEsol+U DFPT Γ-point phonons, permittivity and Born charges with their ground state (20 atoms, 72 k-points, 288-point k-mesh for the field's response in a reduced basis, spin-polarised): 36 min on 16 vCPUs (Intel Xeon).", "Together these used 10 vCPU-hours."]}}